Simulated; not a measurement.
{"material": "Fm-3m Co(111) on P6/mmm YGa₂(0001)", "family": "joints between two conductors", "design": {"substrate": "YGa2", "film": "Co Fm-3m", "fit": 1}, "method": "One abrupt interface between two stoichiometric slabs in vacuum, at 0 K, with the film strained to the substrate. Indices are on the axes of each space group's standard setting. Each crystal was relaxed beforehand in r²SCAN+rVV10 in VASP. The learned potential PET-MAD ranked its faces and endings, and with D3 chose the arrangement, and but for magnetic metals and some other magnets set the film's thinning and inner displacements and each slab's far face, which DFT holds as they are. r²SCAN+rVV10 in our DFT code (PAW, 480 eV, dipole correction) relaxed up to 6 Å on each side of the interface, and the same atoms of each slab alone, for up to three pairs of endings. The values are those of the pair with the highest work of separation less the cost of its two cuts, which is the potential's less what the bare slabs gain in DFT.", "check_against_measurements": {"summary": "The works were compared with published values for 30 pairs. The 6 pairs of solid elements, whose values rest on estimated surface energies, were 0.27 J/m² off (root mean square), but the 24 of a metal on a carbide, nitride or boride, mostly measured as liquid drops and then raised by 28% (the median by which the solid metals' calculated surface energies exceed their liquids' measured surface tensions), were 1.3 J/m² too high on average, and their differences hardly beat predicting none (1.15 against 1.26 J/m²). The work functions of 41 faces, nearly all of elements, were 0.31 eV off, and 0.11 eV too low on average. Works between other compounds, and the distance, are unchecked. About a fifth of the library was added after this comparison: most of its magnets, ordered alloys and semimetals, every crystal of over 24 atoms, and those with Pr, Nd or a noble gas.", "properties": {"work of separation": {"bar": "missed, with an error in a change of 1.18 J/m², against a bar of 0.45 and 1.44 for predicting no change", "least_change_taken_as_resolved": "1.45 J/m²"}, "contact potential": {"bar": "missed, with an error in a change of 0.41 eV, against a bar of 0.30 and 0.82 for predicting no change", "least_change_taken_as_resolved": "0.45 eV"}}}, "warnings": ["Nothing tests how far the two crystals would react in time, or whether this interface could be grown. Other faces, endings or oxygen contents can give very different values."], "substrate": {"formula": "YGa2", "space_group": "P6/mmm", "lattice_lengths_A": [4.164, 4.164, 4.111], "face": "(0001)", "cells_in_the_ending": 1, "outer_planes_before_relaxing": "Ga₂, Y at 2.1 Å", "on_the_relaxed_bare_face": "each element's outermost atom lies at a depth of 0.0 Å for Ga and 1.8 Å for Y", "bare_work_function_eV": 4.37}, "film": {"formula": "Co", "space_group": "Fm-3m", "lattice_lengths_A": [3.502, 3.502, 3.502], "face": "(111)", "cells_in_the_ending": 1, "outer_planes_before_relaxing": "Co, Co at 2.0 Å", "note": "The lattice lengths are the unstrained crystal's, and the bare levels the strained film's.", "bare_work_function_eV": 5.31}, "fit": "3 cells of Co(111) on 1 of YGa₂(0001), with [11-2] along [11-20], in 15.0 Å² and 27 atoms; the film is strained by −2.9% and −2.9% in the plane and +3.2% along its normal", "values": {"work_of_separation_J_per_m2": 3.39, "shortest_distance_across_A": 2.55, "contact_potential_eV": 0.94}, "standard_errors": {"work_of_separation_J_per_m2": 0.01, "contact_potential_eV": 0.31, "shortest_distance_across_A": 0.13}, "definitions": {"work_of_separation_J_per_m2": "The energy to part the interface into two relaxed slabs, with the film still strained.", "shortest_distance_across_A": "The shortest distance between an atom of the substrate and one of the film.", "contact_potential_eV": "The film's work function less the substrate's, on the bare faces that join.", "standard_errors": "Rough allowances for tied endings, a field in a slab, charge in r²SCAN's bands or a semimetal's gap on the k-mesh. They aren't statistical, and leave out the method's own error."}, "search": ["the learned potential PET-MAD, with D3's dispersion, relaxed 32 placings of 2 pairs of endings, and has a work of separation of 3.95 J/m² for this one", "YGa₂ ends, before relaxing and in one cell of its face, in Ga₂, Y at 2.1 Å", "the potential has no spin, and was given Ni in place of Co", "in the search, ferromagnetic Co kept its bulk's structure throughout"], "other_endings": ["in the same DFT with YGa₂ ending in Y, Ga₂ at 2.1 Å, which ranks 0.03 J/m² behind: contact potential +1.57 eV and work of separation 3.36 J/m², with a bare work function of 3.75 eV for YGa₂ and Co–Y nearest across (its joined cell's furthest atom, of Co, moved 0.12 Å)", "another pair of endings ties with the first, in this ranking or in the potential's alone, so its values could have come first"], "bonding": "shortest distance across 2.55 Å (Co–Ga, the film's atom first); contacts within 1.17 times their covalent radii and 0.7 Å of both atoms' shortest: Co–Ga 40.0 per nm² at 2.55 Å", "structure": {"cell_A": [[4.164, 0.0, 0.0], [-2.082, 3.606, 0.0], [0.0, 0.0, 35.84]], "symbols": "Y Ga Ga Y Ga Ga Y Ga Ga Co Co Co Co Co Co Co Co Co Co Co Co Co Co Co Co Co Co", "substrate_atoms": 9, "positions_from_the_learned_potential_A": [[2.07, 3.6, 6.73], [-0.0, 2.4, 8.63], [2.08, 1.2, 8.62], [2.08, 3.6, 10.68], [0.0, 2.41, 12.78], [2.09, 1.2, 12.63], [0.01, 0.0, 14.77], [0.01, 2.41, 16.67], [2.1, 1.21, 16.65], [0.02, 2.4, 29.11], [0.71, 1.2, 27.03], [1.4, 2.4, 24.94], [0.02, 2.4, 22.85], [0.71, 1.2, 20.76], [1.4, 2.4, 18.68], [-2.07, 3.61, 29.11], [-1.37, 2.4, 27.03], [-0.68, 3.61, 24.94], [-2.07, 3.61, 22.85], [-1.37, 2.4, 20.76], [-0.68, 3.61, 18.68], [2.1, 1.2, 29.11], [0.71, 3.61, 27.03], [-0.68, 1.2, 24.94], [2.1, 1.2, 22.85], [0.71, 3.61, 20.76], [-0.68, 1.2, 18.68]], "relaxed_positions_A": [[2.07, 3.6, 6.73], [-0.0, 2.4, 8.63], [2.08, 1.2, 8.62], [2.08, 3.6, 10.68], [0.0, 2.4, 12.72], [2.08, 1.2, 12.65], [0.01, -0.0, 14.75], [0.01, 2.41, 16.64], [2.09, 1.2, 16.64], [0.02, 2.41, 29.06], [0.71, 1.21, 26.97], [1.4, 2.41, 24.88], [0.01, 2.4, 22.84], [0.71, 1.21, 20.78], [1.4, 2.4, 18.78], [-2.07, 3.61, 29.06], [-1.37, 2.41, 26.97], [-0.68, 3.61, 24.88], [-2.07, 3.61, 22.84], [-1.37, 2.4, 20.78], [-0.69, 3.6, 18.78], [2.1, 1.21, 29.06], [0.71, 3.61, 26.97], [-0.68, 1.21, 24.88], [2.1, 1.2, 22.84], [0.7, 3.61, 20.78], [-0.68, 1.19, 18.78]], "largest_force_eV_per_A": 0.022}, "run_times": ["structure search with the learned potential PET-MAD and D3 (27 atoms): 59 s on 16 vCPUs (AMD EPYC).", "r²SCAN+rVV10 relaxation of a slab in our DFT code (27 atoms): 1,131 s on 16 vCPUs (Intel Xeon).", "r²SCAN+rVV10 single point of a slab in our DFT code, 3 runs (18 to 27 atoms): 154 to 555 s each on 16 vCPUs (Intel Xeon).", "r²SCAN+rVV10 relaxation of a slab in our DFT code, 2 runs (9 atoms): 71 to 117 s each on 16 vCPUs (Intel Xeon).", "r²SCAN+rVV10 single point of a slab in our DFT code, 2 runs (9 atoms): 45 to 48 s each on 16 vCPUs (Intel Xeon).", "r²SCAN+rVV10 relaxation of a slab in our DFT code, 2 runs (18 to 27 atoms): 110 to 254 s each on 16 vCPUs (Intel Xeon)."]}